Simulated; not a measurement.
{"formula": "Zr3Sn2Se8", "space_group": "C2/m", "property": "band gap under pressure", "method": {"name": "r²SCAN+rVV10, from cells of slightly less and more volume with the shape and atoms relaxed, at 0 K", "program": "dft", "known_error": "In our tests of r²SCAN on nine mostly stiff crystals without moments, the gap's dE/d ln V was on average 1.0 eV from the measured one and its dE/dP 7 meV per GPa, though a soft crystal's error per GPa can be many times that."}, "notes": ["The slopes leave out spin–orbit coupling, which can change them."], "caution": "Some of these results are doubtful; see the notes after them.", "structure": {"cell": {"a": 14.494, "b": 7.68, "c": 6.749, "beta": 107.25}, "sites": [["Zr", "2a", 0, 0, 0], ["Zr", "4h", 0, 0.2623, 0.5], ["Sn", "4i", 0.2513, 0, 0.8341], ["Se", "4i", 0.1093, 0, 0.3982], ["Se", "4i", 0.3835, 0, 0.5614], ["Se", "8j", 0.1119, 0.2426, 0.9013]], "relaxed_in": "r²SCAN+rVV10", "starting_structure": "a calculated one from the Alexandria database"}, "values": {"gap_slope_with_pressure_meV_per_GPa": null, "gap_slope_with_log_volume_eV": null, "least_direct_gap_slope_with_log_volume_eV": 5.3, "hydrostatic_bulk_modulus_GPa": 39.6}, "ground_state": {"method": "r²SCAN+rVV10", "program": "dft", "energy_above_hull_meV_per_atom": 82, "band_gap_eV": 0.59, "band_gap_with_spin_orbit_eV": 0.58, "magnetic_order": "none"}, "notes_on_the_results": {"notes": ["With 2% less and more volume (steps of 0.02 in ln V), and the shape and atoms relaxed, the pressure changes by +0.91 and −0.68 GPa, which is a bulk modulus of 39.6 GPa. Each 1% of volume changes a by 0.43%, b by 0.38% and c by 0.22%, and the angles too.", "The r²SCAN+rVV10 gap changes by −88 meV when squeezed and by +99 meV when stretched. Those make no single slope. The squeezed side alone gives a dE/d ln V of 4.41 eV and the stretched side 4.97, and neither counts as a result.", "The least direct gap changes by −102 meV when squeezed and by +110 meV when stretched, so its dE/d ln V is 5.30 eV and its dE/dP is −133.8 meV per GPa.", "The remaining notes are on the crystal's structure and ground state.", "At its size, the gap in r²SCAN+rVV10 is typically 20 to 40% too narrow, by our tests, and can be under half the real one."]}, "run_times": {"this_property": ["r²SCAN+rVV10 relaxation in a fixed cell, 9 runs (13 atoms, 120 k-points): from 19 s (3 steps) to 35 s (6 steps) on 16 vCPUs (AMD EPYC), summing to 4.3 min.", "r²SCAN+rVV10 single point with band energies, 3 runs (13 atoms, 72 k-points, bands at 35 k-points): 11 to 12 s each on 16 vCPUs (AMD EPYC), summing to 34 s.", "Together these used 79 vCPU-minutes."]}}